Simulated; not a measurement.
{"formula": "BaMnO3", "space_group": "P6_3/mmc", "property": "magnetic ordering temperature, exchange couplings and magnons", "method": {"name": "r²SCAN linear response, with a classical Monte Carlo", "program": "The DFT code and UppASD 6.0.2"}, "notes": ["The spins are turned slightly, with all the electrons free to relax, and the energy is mapped on E = −Σ J e·e over pairs of unit vectors, so a positive J favours parallel spins.", "The magnons are from linear spin-wave theory without anisotropy.", "The response leaves out the U with which the crystal was relaxed.", "The Curie–Weiss temperature is much rougher than an ordering temperature, and can have the wrong sign where couplings compete.", "A coupling's neighbours are the number of such pairs that an atom of its first site has, on average.", "With the same couplings, quantum spins S would have mean-field and Curie–Weiss temperatures (S + 1)/S times as large as these classical ones.", "An element's sites are numbered as they come in the structure.", "The remaining notes are on the crystal's structure and ground state.", "In our tests on oxides, the gap in r²SCAN with a U missed measured ones by 0.5 eV on average, and was about as often too wide as too narrow.", "r²SCAN+U can choose the wrong magnetic order, or give one to a crystal that really has none."], "structure": {"cell": {"a": 5.682, "c": 18.809}, "sites": [["Ba", "2a", 0, 0, 0], ["Ba", "2b", 0, 0, 0.25], ["Ba", "4f", "1/3", "2/3", 0.1278], ["Mn", "4f", "1/3", "2/3", 0.5531], ["Mn", "4f", "1/3", "2/3", 0.6849], ["O", "6g", 0.5, 0, 0], ["O", "6h", 0.5178, 0.0356, 0.25], ["O", "12k", 0.1866, 0.3732, 0.6205]], "relaxed_in": "r²SCAN+U (U = 1.7 eV on Mn)", "starting_structure": "a measured one from the Crystallography Open Database"}, "values": {"neel_temperature_K": 175, "mean_field_temperature_K": 375, "curie_weiss_temperature_K": -389, "model_keeps_the_order": true, "magnon_bandwidth_meV": 69, "fastest_magnon_speed_km_per_s": 23, "slowest_magnon_speed_km_per_s": 13, "mean_spins_with_what_they_induce_μB": {"Mn1": 2.86, "Mn2": 2.88}, "chief_couplings": [{"pair": "Mn2–Mn2", "distance_Å": 2.45, "neighbours": 1, "spins": "opposed", "J_meV": -65.2}, {"pair": "Mn1–Mn2", "distance_Å": 2.48, "neighbours": 1, "spins": "opposed", "J_meV": -30.6}, {"pair": "Mn1–Mn2", "distance_Å": 4.93, "neighbours": 1, "spins": "parallel", "J_meV": 1.5}, {"pair": "Mn1–Mn2", "distance_Å": 5.55, "neighbours": 3, "spins": "parallel", "J_meV": -0.37}, {"pair": "Mn1–Mn1", "distance_Å": 3.84, "neighbours": 3, "spins": "opposed", "J_meV": -23.8}, {"pair": "Mn1–Mn1", "distance_Å": 5.68, "neighbours": 6, "spins": "parallel", "J_meV": -0.39}]}, "measured": ["Measured on BaMnO3 (9H, R-3m): Néel temperature 350 K (approximate).", "Measured on BaMnO3 (15R): Néel temperature 230 K (approximate)."], "ground_state": {"method": "r²SCAN+U", "program": "dft", "energy_above_hull_meV_per_atom": 0, "magnetic_order": "antiferromagnetic"}, "notes_on_the_results": {"notes": ["In this calculation it is an insulator.", "All of one atom's couplings add up to: Mn1 +99.8, Mn2 +94.1 meV. In such a sum each counts as positive where it favours this order. The model fades them out between 7 and 14 Å, and each sum is of the faded ones, though the chief couplings are given whole. In the model, parallel spins lie 99 meV per spin above this order, with the structure held.", "In the model this order is stable against every small turn, so no spiral, canting or other order lies lower.", "The response is on a k-mesh of 50 points, with a smearing of 0.05 eV.", "For Cr, Mn, Fe and Ni, r²SCAN's couplings are usually too strong (judging by Alaei et al., arXiv:2504.15764). Classical spins order too low, which partly hides that in the temperature."]}, "run_times": {"this_property": ["r²SCAN single point (40 atoms, 50 k-points, spin-polarised, light settings): 18 s on 16 vCPUs (AMD EPYC).", "r²SCAN single point with exchange couplings (40 atoms, 50 k-points, spin-polarised): 4.7 min on 16 vCPUs (Intel Xeon).", "UppASD, classical Heisenberg Monte Carlo temperature scan with the model's ground state and spin waves (8 spins and 684 couplings per cell, supercells of some thousands of spins): 81 s on 2 vCPUs (AMD EPYC).", "Together these used 83 vCPU-minutes."]}}